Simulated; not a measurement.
{"material": "amorphous As₁₇Sb₁₃Se₇₀", "nominal_atomic_percent": {"As": 17.0, "Sb": 13.0, "Se": 70.0}, "how_its_cells_were_made": "A learned potential (a NEP) cooled 6 melts of about 100 atoms (starting temperature 1200 K) at 0.7 K/ps, under 0.3 GPa, and another, PET-MAD, annealed them. VASP, in r²SCAN+rVV10 without spin, then relaxed each glass's atoms and volume at 0 K. The melts were cooled under a load, which was chosen to bring six trial glasses near their measured densities. So fast a quench leaves more disorder than a real glass has, and the composition may really crystallise or unmix.", "cells": 6, "density": {"method": "The volume that VASP's r²SCAN+rVV10 gave after the learned potential's quench.", "known_error": "It was about 4% under the measured density in 32 chalcogenide glasses and films.", "g_per_cm3": 4.7}, "thermal_conductivity": {"method": "Calculated by the harmonic theory of Allen and Feldman, in r²SCAN+rVV10 without spin, by our plane-wave PAW DFT code. That relaxed each cell's atoms again at its volume, to 0.003 eV/Å, and found its force constants by perturbation theory, at 300 eV and Γ. They were interpolated to 4×4×4 wavevectors, with the long-ranged forces of the Born charges. Those forces are left out in cells 1, 3 and 4, where the filled and empty levels at that k-point, which may be a defect's, lie within 0.5 eV, and the levels there are smeared by 0.05 eV. A mode's diffusivity sums its couplings to the others by the heat flux, and we gave that sum's delta function a Gaussian's standard deviation of 0.35 to 0.36 meV, which is four spacings of the lower half of the modes. The modes have Bose–Einstein statistics, and the structure is frozen at every temperature. Anharmonicity, the long free paths of sound waves, any electrons' heat and a film's interfaces are left out.", "known_error": "It usually reads low, and it failed its check on changes. For about 35 chalcogenide glasses and films at room temperature, it gave a median of about 0.75 of the measured value, and 0.6 to 1.15 for eight in ten. Most bulk selenides read about 0.7, as did Ge₂Sb₂Te₅, the best-measured film, while one laboratory's films and two Te-rich glasses mostly read high. It followed the changes among bulk Ge–Ga–Se glasses, but among like tellurides it did worse than assuming none. Other temperatures are unchecked, and many such glasses soften or crystallise below 600 K.", "numerical_tests": "In tests on about ten chalcogenide cells, another k-point moved the value at 300 K by up to 4%, and the recommended 500 eV by about 1% at most. Leaving out the Born charges' forces lowered it by 2 to 6%. VASP's force constants, with our own sum, gave 7% more in one cell. Twice the atoms moved GeSe₂'s by −1 ± 3%.", "cautions": ["Some of these results are doubtful; see the notes after them."], "at_300_k_w_per_m_k": 0.148, "its_standard_error_over_the_cells": 0.004, "by_cell_at_300_k_w_per_m_k": {"1": 0.128, "2": 0.153, "3": 0.158, "4": 0.153, "5": 0.151, "6": 0.144}, "thermal_diffusivity_at_300_k_mm2_per_s": 0.11, "by_temperature_w_per_m_k": {"100 K": 0.135, "150 K": 0.143, "200 K": 0.145, "250 K": 0.147, "300 K": 0.148, "400 K": 0.149, "500 K": 0.149, "600 K": 0.149}, "notes_on_the_results": {"cautions": ["In cell 3, some interpolated modes away from Γ are imaginary, and are left out."]}}, "minimum_thermal_conductivity": {"method": "Cahill and Pohl's formula, for comparison, with the speeds of sound from Voigt's averages of VASP's r²SCAN+rVV10 elastic constants. For those a learned potential proposed how the ions follow a strain.", "known_error": "It reads high. For about 35 chalcogenides, the value at 300 K was a median 1.3 times the measured one, and 1.1 to 2.1 for eight in ten. Such cells' Young's moduli average about 14% under the measured ones, so the speeds are probably a little low.", "longitudinal_and_transverse_speeds_km_per_s": [2.21, 1.2], "at_300_k_w_per_m_k": 0.26, "at_high_temperature_w_per_m_k": 0.27}, "thermodynamics": {"method": "Our harmonic sums over the same r²SCAN+rVV10 modes of our DFT code, at constant volume.", "known_error": "They weren't checked against measurements. They leave out anharmonicity, expansion, the glass transition and the configurational entropy.", "heat_capacity_j_per_g_k": {"100 K": 0.218, "150 K": 0.254, "200 K": 0.271, "250 K": 0.28, "300 K": 0.285, "400 K": 0.29, "500 K": 0.293, "600 K": 0.294}, "vibrational_entropy_at_300_k_j_per_k_and_mole_of_atoms": 43.5, "zero_point_energy_mev_per_atom": 24.1}, "vibrations": {"method": "Our sums over the same harmonic r²SCAN+rVV10 modes and Allen–Feldman diffusivities of our DFT code, with the cells pooled. A participation ratio is 1 where all atoms share a mode's energy equally.", "known_error": "They weren't checked against measurements. In four cells of various glasses, VASP's wavenumbers agreed within about 5 cm⁻¹ (root mean square). So small a cell describes the lowest band poorly, and overstates a localised mode's participation ratio.", "columns": ["per cent of the modes", "their mean diffusivity in mm²/s", "per cent of the conductivity at 300 K", "their mean participation ratio at Γ", "per cent of the infrared intensity at Γ, by the Born charges of cells 2, 5 and 6"], "by_wavenumber_per_cm": {"0 to 20": [3.0, 0.429, 12.2, 0.4, 0.2], "20 to 40": [9.8, 0.273, 25.3, 0.5, 1.8], "40 to 60": [11.8, 0.198, 22.0, 0.48, 2.6], "60 to 80": [11.7, 0.142, 15.6, 0.45, 4.2], "80 to 100": [10.1, 0.1, 9.4, 0.39, 6.5], "100 to 120": [8.8, 0.07, 5.6, 0.32, 5.3], "120 to 140": [5.5, 0.036, 1.8, 0.2, 5.7], "140 to 160": [3.1, 0.021, 0.6, 0.1, 5.2], "160 to 180": [3.2, 0.027, 0.8, 0.1, 13.6], "180 to 200": [5.1, 0.026, 1.2, 0.12, 16.1], "200 to 220": [6.9, 0.033, 2.0, 0.16, 15.9], "220 to 240": [8.0, 0.028, 1.9, 0.16, 11.0], "240 to 260": [7.0, 0.016, 1.0, 0.13, 5.8], "260 to 280": [5.3, 0.011, 0.5, 0.08, 5.1], "280 to 300": [0.5, 0.003, 0.0, 0.04, 0.7], "300 to 320": [0.1, 0.0, 0.0, 0.03, 0.3]}}, "run_times": ["r²SCAN+rVV10 relaxation, perturbation theory and Allen–Feldman sums in our DFT code, 3 runs (100 atoms): 924 to 1,364 s each on 16 vCPUs (AMD EPYC).", "r²SCAN+rVV10 relaxation, perturbation theory with a field and Allen–Feldman sums in our DFT code, 3 runs (100 atoms): 995 to 1,306 s each on 16 vCPUs (AMD EPYC)."]}